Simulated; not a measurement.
{"formula": "NbOBr2", "space_group": "C2", "property": "vacancy", "of": {"defect": "O vacancy", "charge": 0}, "method": {"name": "r²SCAN+rVV10 supercell, relaxed in a fixed cell", "program": "dft", "known_error": "In 25 pure metals the vacancy's energy was 0.3 eV from the measured one on average and up to 1.1 eV off, and O's in twelve oxides 0.8 eV and up to 1.9; no alloy or metallic compound was checked, and of magnetic compounds only two oxides, whose O vacancies were 0.3 and 0.9 eV too high."}, "notes": ["It is in a supercell of 64 atoms that repeats every 10.5 Å.", "In the compound the chemical potential of O is at most its element's, and wherever it is lower, the vacancy costs less by as much.", "Only the neutral defect was calculated, though in a crystal with a gap a charged one may cost less."], "caution": "The crystal's structure or ground state is in some doubt; see the notes after the results.", "values": {"formation_energy_with_its_atom_put_in_its_element_eV": 5.39, "the_same_with_no_atom_moved_eV": 6.34, "element_as": "O₂ molecules", "change_of_net_moment_muB": null}, "structure": {"cell": {"a": 13.946, "b": 3.874, "c": 7.015, "beta": 105.41}, "sites": [["Nb", "4c", 0.0004, 0, 0.2858], ["O", "4c", 0.001, 0.5308, 0.2789], ["Br", "4c", 0.1323, 0.0418, 0.0688], ["Br", "4c", 0.1557, 0.0362, 0.584]], "relaxed_in": "r²SCAN+rVV10", "starting_structure": "a calculated one from the Materials Project"}, "ground_state": {"method": "r²SCAN+rVV10", "program": "dft", "energy_above_hull_meV_per_atom": 0, "magnetic_order": "none"}, "notes_on_the_results": {"notes": ["Relaxing moves the nearest atoms: 2 Nb by 0.07 to 0.34 Å outwards.", "It has a moment of 1.35 μB. This cell's electrons don't divide between the spins in whole numbers, as a lone defect's would, so its moment is unsure. The crystal's gap in r²SCAN+rVV10 is 1.07 eV, and the vacancy leaves 2.0 electrons in levels about 0.1 eV under the conduction band. In so small a cell, the vacancy's energy can lie 0.5 eV from a lone one's.", "The vacancy is set against the supercell relaxed without it, which lies 0.04 eV above the undistorted crystal. A learned potential (PET-OMat) gave DFT its first guess, and found no other low minimum by pushing the atoms around this vacancy. From the undistorted crystal, DFT reached the same energy.", "The remaining notes are on the crystal's structure and ground state.", "At its size, the gap in r²SCAN+rVV10 is typically 20 to 40% too narrow, by our tests, and can be under half the real one."]}, "run_times": {"this_property": ["The learned potential PET-OMat, relaxations of a supercell with a vacancy (63 atoms, 1 defect position): 83 s on 16 vCPUs (AMD EPYC).", "r²SCAN+rVV10 relaxation in a fixed cell, 5 runs (9 k-points): from 55 s (64 atoms, 7 steps) to 83 s (63 atoms, spin-polarised, 5 steps) on 16 vCPUs (AMD EPYC), summing to 5.8 min.", "r²SCAN+rVV10 single point, 7 runs: from 25 s (64 atoms, 12 k-points) to 3.6 min (63 atoms, 9 k-points, spin-polarised) on 16 vCPUs (AMD EPYC), summing to 15 min.", "r²SCAN+rVV10 single point, 2 runs (8 atoms): 12 s (72 k-points) and 13 s (96 k-points) on 4 vCPUs (AMD EPYC).", "Together these used 6.0 vCPU-hours.", "Its runs, timed or not, include those on the perfect crystal, but not any shared ones behind its element's energy."]}}